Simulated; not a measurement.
{"step": "HCHO* → CH2* + O*", "face": "NbSi₂(10-12)", "about": "Part of a network of reactions for the thermal atomic layer deposition of NbSi2 on itself. The slab was cut from the crystal at rev-vdW-DF2's lattice (a = 4.810, c = 6.607 Å), and is 7.6 Å thick, with its lowest 52% of atoms held and Si outermost. In rev-vdW-DF2 it had the lowest surface energy, by only 1 to 3%, of 24 endings of 6 low-index faces that aren't polar, each in its smallest cell, at chemical potentials midway between those of the film's equilibria with its two neighbouring solids. In rev-vdW-DF2's tests of this slab with Cl, CO and an adatom, a finer k-mesh than the energies' moved an energy of adsorption by up to 0.006 eV (0.5%), a wider cell (where the site was the same) by 0.01 eV (1.0%), and more held layers by 0.03 eV (2.5%), where the percentages are of those energies' mean size.", "method": "Plane-wave PAW DFT in our DFT code. rev-vdW-DF2 made the structures and vibrations, from starts that learned potentials proposed, and r²SCAN+rVV10, optB88-vdW and RPBE are single points on those structures. optB88-vdW is close kin to rev-vdW-DF2, so their agreement shows little, and RPBE has no dispersion, so it binds large fragments too weakly. A star marks what is adsorbed. Each fragment is alone in its cell on a clean face, where a film that grows is crowded and rough. Energies are electronic, with no zero-point energy unless they say so. The slab is Nb27Si60, with its lowest 45 atoms held, in a cell of 1.53 nm² by 22.5 Å, with a dipole correction. Its k-mesh is 2×2 shifted for structures and 3×3 shifted for energies, which are extrapolated from a Gaussian smearing of 0.2 eV. Each energy had a search for lower electronic states. rev-vdW-DF2's also tested for a magnet, and the other methods have spin only where it found one. Wavenumbers are with the slab held still, so by the reduced mass the stretch of a bond to one of its atoms is too low, by up to about half where that atom is much the lighter. Reactants and products are each at their lowest found, and apart, from runs that aren't among those timed here. Free molecules and solids were relaxed in rev-vdW-DF2 too, in cells and meshes of their own, and each method has one cutoff for them and the slab. Atoms count as bonded within 1.22 times the sum of their covalent radii plus 0.1 Å, and hollows of different stacking aren't told apart.", "search": "The learned potential PET-MAD began 18 scans and 40 guesses with the bonds half made, and refined the lowest, which it also tried at 24 other places. Another learned potential climbed from 32 copies of the lowest tops. DFT tried 3 of the lowest paths, and a lower one may exist. Moves between sites and conformers are taken to be faster than the step. One calculator jumped between all these structures, which is the likely cause of any warning on its trajectory's energy.", "known_errors": ["Against 15 barriers of small molecules on Ru, Rh, Ir and NiAl, derived from measurements (three are those of functionals that match molecular beams, one of them RPBE), the mean absolute error was 0.41 eV (46% of the mean size) in rev-vdW-DF2, 0.50 (55%) in r²SCAN+rVV10, 0.35 (39%) in optB88-vdW and 0.16 (18%) in RPBE. On average rev-vdW-DF2 put the 7 from the gas 0.56 eV (77%) too low, the 5 splittings on the surface 0.29 eV (31%) too low and the 3 recombinations 0.28 eV (22%) too high. In rev-vdW-DF2, 29 differences between them of over 0.2 eV (0.87 on average) were 58% off, and 86% had the right sign. So rev-vdW-DF2 missed our pass mark (0.2 eV and 25%, with differences under 50% off and 85% right in sign). RPBE met it. Trends between faces are barely tested. No measured case had a halogen, a precursor or a large ligand, or was on Mo or a silicide.", "A random 162 steps were searched again on PET-MAD alone, about three times as hard and from another seed. In rev-vdW-DF2 its top was over 0.1 eV lower (about 14% of a typical barrier) in 24, and that much higher in 11. Only 10 of the lower ones were converged saddles that lead to the products, and those were at most 0.5 eV lower.", "As a test of the program alone, VASP made r²SCAN+rVV10 single points on the same structures for 1099 steps of smaller fragments without spin. Its barriers differed from our DFT code's by a mean 0.004 eV (0.6% of their mean size), and by at most 0.03."], "outcome": "The top is a saddle that was converged on DFT's forces, with a negative curvature along its mode. DFT relaxations from its two sides gave the structures before and after it. Those could stop at 0.05 eV/Å, so either may be a shelf and no true minimum.", "top_above_the_reactants_eV": {"rev-vdW-DF2": 0.85, "r²SCAN+rVV10": 0.94, "optB88-vdW": 0.88, "RPBE": 0.91, "range": "0.09 eV, 10% of their mean size (0.09 eV without RPBE)"}, "top_above_the_free_molecule_eV": {"rev-vdW-DF2": -1.06, "r²SCAN+rVV10": -1.17, "optB88-vdW": -1.1, "RPBE": -0.18, "range": "0.99 eV, 113% of their mean size (0.11 eV without RPBE)", "signs": "agree"}, "reaction_energy_eV": {"rev-vdW-DF2": -1.43, "r²SCAN+rVV10": -1.54, "optB88-vdW": -1.44, "RPBE": -1.35, "range": "0.19 eV, 13% of their mean size (0.11 eV without RPBE)", "signs": "agree"}, "rates": {"about": "By transition-state theory, at kT/h over the highest in free energy of the top and the two sides, with no tunnelling, diffusion or count of equivalent paths. Where two fragments meet, a constant is per site, and is to be multiplied by both coverages. The adsorbate's atoms vibrate harmonically on a rigid slab, with imaginary modes and those under 50 cm⁻¹ raised to that, which understates the entropy of what is loosely bound.", "°C": [200, 300, 400], "forward": {"rev-vdW-DF2_zero_point_change_to_the_top_eV": -0.11, "rev-vdW-DF2_prefactor_over_the_top_at_300_°C_per_s": "1.2e+13", "log10_rate_constant_per_s": {"rev-vdW-DF2": [5.0, 6.5, 7.6], "r²SCAN+rVV10": [4.1, 5.7, 6.9], "optB88-vdW": [4.8, 6.3, 7.4], "RPBE": [4.4, 6.0, 7.1], "range": [0.9, 0.8, 0.7], "range_without_RPBE": [0.9, 0.8, 0.7]}}, "backward": {"rev-vdW-DF2_zero_point_change_to_the_top_eV": -0.02, "rev-vdW-DF2_prefactor_over_the_top_at_300_°C_per_s": "1.5e+13", "log10_rate_constant_per_s": {"rev-vdW-DF2": [-11.0, -6.7, -3.7], "r²SCAN+rVV10": [-13.1, -8.5, -5.2], "optB88-vdW": [-11.4, -7.0, -4.0], "RPBE": [-10.7, -6.5, -3.5], "range": [2.4, 2.0, 1.7], "range_without_RPBE": [2.1, 1.8, 1.5]}}, "from_the_gas": {"about": "Of an ideal gas that is trapped at every collision, and then either leaves or takes this step, on 15 sites a nm².", "collisions_per_site_and_s_at_10_Pa": [15000.0, 13000.0, 12000.0], "log10_chance_per_collision": {"rev-vdW-DF2": [0.0, 0.0, 0.0], "r²SCAN+rVV10": [0.0, 0.0, 0.0], "optB88-vdW": [0.0, 0.0, 0.0], "RPBE": [-2.4, -2.7, -2.8], "range": [2.4, 2.7, 2.8], "range_without_RPBE": [0.0, 0.0, 0.0]}}}, "in_rev-vdW-DF2": {"apart": {"HCHO*": "C to 1 Si; O to 2 Nb", "CH2*": "C to 1 Nb and 2 Si; H to 1 Nb", "O*": "O to 2 Nb and 1 Si"}, "along_the_path": {"before": {"eV_against_the_top_on_the_structures_mesh": -0.2, "parting_C1–O4_Å": 1.47, "bonded": "C to 2 Nb; O to 1 Nb and 1 Si"}, "top": {"eV_against_the_top_on_the_structures_mesh": 0.0, "parting_C1–O4_Å": 1.77, "bonded": "C to 2 Nb; O to 1 Nb and 1 Si"}, "after": {"eV_against_the_top_on_the_structures_mesh": -1.72, "parting_C1–O4_Å": 2.76, "bonded": "C to 2 Nb and 1 Si; H to 1 Nb; O to 1 Nb and 1 Si"}}, "at_the_top": {"bonds_to_the_slab_Å": {"C1–Nb(s)": [2.23, 2.47], "O4–Si(s)": [1.71], "O4–Nb(s)": [2.22]}, "own_bonds_Å": {"C1–H2": 1.1, "C1–H3": 1.11, "C1–O4": 1.77}, "bader_charge_e": -1.44, "bader_charges_e": {"C1": -0.36, "H2": 0.08, "H3": 0.07, "O4": -1.23}, "work_function_eV": {"clean": 4.98, "with_it": 4.83}, "d_band_centre_of_the_bonded_atoms_when_clean_eV": 0.6, "largest_move_of_a_slab_atom_Å": 1.13, "wavenumbers_cm-1": "499i 221 269 317 319 419 535 886 1028 1261 2919 3007", "structure_Å": "C1 0.00 0.00 0.40; H2 -0.63 0.73 0.93; H3 0.21 -0.84 1.09; O4 1.58 0.78 0.62; Nb(s) -1.53 0.57 -1.46; Nb(s) 1.50 -0.55 -1.16; Si(s) 2.26 1.98 -0.38"}}, "notes": ["No barrier was sought between the gas and its adsorbed state."], "notes_on_the_results": {"doubts": ["HCHO* moves an atom of the slab by 1.38 Å, so it doesn't simply lie on the face as that was cut.", "O* moves an atom of the slab by 0.78 Å, so it doesn't simply lie on the face as that was cut.", "The top moves an atom of the slab by 1.13 Å, so it doesn't simply lie on the face as that was cut."]}, "run_times": ["a search for a fragment's poses with the learned potential PET-MAD (91 atoms): 267 s on 16 vCPUs (Intel Xeon).", "a search for a step's saddles with the learned potential PET-MAD (91 atoms): 1,650 s on 16 vCPUs (AMD EPYC).", "rev-vdW-DF2 search for a saddle and its ends in our DFT code, with the learned potential PET-MAD choosing the steps (91 atoms): 578 s on 16 vCPUs (AMD EPYC).", "rev-vdW-DF2 relaxation of a slab in our DFT code (87 atoms): 33 s on 16 vCPUs (AMD EPYC).", "rev-vdW-DF2 single point on a slab in our DFT code, with a search for lower electronic states, 3 runs (87 to 91 atoms): 16 to 208 s each on 16 vCPUs (AMD EPYC).", "r²SCAN+rVV10 single point on a slab in our DFT code, with a search for lower electronic states, 2 runs (87 to 91 atoms): 116 to 126 s each on 16 vCPUs (AMD EPYC).", "optB88-vdW single point on a slab in our DFT code, with a search for lower electronic states, 2 runs (87 to 91 atoms): 36 to 43 s each on 16 vCPUs (AMD EPYC).", "RPBE single point on a slab in our DFT code, with a search for lower electronic states, 2 runs (87 to 91 atoms): 31 to 149 s each on 16 vCPUs (AMD EPYC, Intel Xeon).", "searches for saddles and their ends with a learned potential, and not DFT (91 atoms): 22 s on one shared H100.", "rev-vdW-DF2 force constants of an adsorbate by finite differences in our DFT code (91 atoms): 508 s on 16 vCPUs (Intel Xeon)."]}